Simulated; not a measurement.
{"formula": "Ag2HgSnTe3S", "space_group": "Cm", "property": "doping limits", "method": {"name": "r²SCAN+rVV10 supercells of the charged native defects, at one k-point, corrected for their size, and set against HSE06's band edges", "program": "VASP 6.6.1, with our DFT code for the band edges and the permittivity, and pydefect 0.10.1 for the correction", "known_error": "Where two crystals' limits differed by 0.75 eV or more, the one with the lower value had reached the higher measured carrier density in 26 of 26 p-type pairs, mostly against three oxides, and 36 of 47 n-type ones, and in wide gaps the limits can be too hopeful by 0.7 eV or more."}, "notes": ["A limit is the Fermi level at which the first of these native defects costs nothing, and says nothing of whether a dopant dissolves or is shallow.", "The remaining notes are on the crystal's structure and ground state.", "The ground state's two gaps alone don't show whether spin–orbit coupling has inverted the bands.", "r²SCAN+rVV10 puts Cu's and Ag's filled d levels too high, so such a compound's gap is typically 0.6 to 1.1 eV too narrow, and can close."], "structure": {"cell": {"a": 8.739, "b": 8.94, "c": 7.628, "beta": 124.69}, "sites": [["Ag", "4b", 0, 0.219, 0], ["Hg", "2a", 0.5279, 0, 0.4713], ["Sn", "2a", 0.0243, 0, 0.4622], ["Te", "2a", 0.6351, 0, 0.1879], ["Te", "4b", 0.1214, 0.2446, 0.7298], ["S", "2a", 0.1451, 0, 0.2423]], "relaxed_in": "r²SCAN+rVV10", "starting_structure": "a calculated one from the Open Quantum Materials Database"}, "values": {"host_band_gap_eV": 0.55, "p_type_limit_above_valence_band_eV": 0.11, "n_type_limit_below_conduction_band_eV": 0.04, "growth_for_these_limits": "the only one that competing phases leave"}, "ground_state": {"method": "r²SCAN+rVV10", "program": "our DFT code", "energy_above_hull_meV_per_atom": 46, "magnetic_order": "none"}, "notes_on_the_results": {"notes": ["The limits are from vacancies of Ag, Hg, Sn, Te and S; interstitial Ag, Hg, Sn, Te and S; the antisites S on Ag, S on Hg, S on Sn, Te on Ag, Te on Hg, Te on Sn, Ag on S, Ag on Te, Hg on S, Hg on Te, Hg on Ag, Sn on Ag, Sn on Hg, Ag on Hg, Ag on Sn, Hg on Sn, Sn on S and Sn on Te. Net charges are in brackets, with any spin. With its electrons paired, each is taken at its usual charges, or, if it has none, at growing charges of both signs, up to one that is too great for it, and beyond 4 only as far as its ions' full charges lead. Unpaired electrons are tried where one of those states has a level for them. A listed state needn't be the defect's stable one anywhere in the gap, and at a high charge may include carriers that the host traps beside it. The supercell has 48 atoms, and its images lie 11.8 Å apart. There, at one mean-value k-point, away from Γ, VASP relaxed 117 defect structures with PBEsol, and then, with r²SCAN+rVV10, each defect's best at each charge that it held. A relaxation stops, often at its first step in the second functional, once it is predicted to gain under 4 meV more in the first or 8 meV in the second, and that gain is counted. One that runs out of steps may have up to 50 meV left. The size correction (after Kumagai and Oba) uses a static permittivity of 12.9 to 16.4 by axis, from our DFT code's perturbation theory with r²SCAN. That functional gives this crystal a direct gap of only 0.28 eV, so the permittivity is a rough one, from a coarse k-mesh that avoids the points of high symmetry.", "Aligned by the mean electrostatic potential, HSE06's valence-band top lies 0.27 eV below r²SCAN+rVV10's, and its conduction-band bottom 0.07 eV above r²SCAN+rVV10's, whose gap is 0.21 eV with the supercell's settings. These values leave out spin–orbit coupling, which narrows the ground state's gap by 0.10 eV. The chemical potentials are bounded by the crystal's competing phases, calculated in our DFT code with r²SCAN+rVV10 at 0 K. Any lower form of its own formula is ignored. These energies put the crystal 46 meV per atom above its competing phases of other formulas, so it is taken as level with them, which narrows the chemical potentials' range or fixes them.", "p-type limit: 0.11 eV, counted from the valence-band top into the gap. With the Fermi level there, Hg on Ag (+) costs nothing. By HSE06's edges that is too near the edge to tell whether p-type doping is hindered. This is with chemical potentials, counted from the elements at 0 K, of −0.12 eV for Ag, −0.32 eV for Hg, −0.71 eV for Sn, 0.00 eV for Te and −0.43 eV for S, in equilibrium with elemental Te, solid Ag₂Te from the Materials Project, solid HgTe from the Materials Project, solid SnS₂ from the Materials Project and solid AgSnTe₂ (structure by analogy).", "In that growth, with the Fermi level at the valence-band top, the formation energies, in the order in which the donors would pin it, are −0.11 eV for Hg on Ag (+), 0.33 eV for Sn on Hg (2+), 0.66 eV for Sn on Ag (3+), 0.27 eV for interstitial Ag (+), 0.75 eV for Sn on Ag (2+, spin 1/2), 0.95 eV for interstitial Hg (2+), 1.51 eV for Te on Ag (3+), 1.09 eV for interstitial Sn (2+), 1.28 eV for Te on Hg (2+), 1.36 eV for Te on Ag (2+, spin 1/2), 0.74 eV for Sn on Hg (+, spin 1/2), 1.53 eV for Hg on S (2+), 0.79 eV for Sn on Ag (+), 1.62 eV for Hg on Te (2+), 0.92 eV for Te on Ag (+), 1.92 eV for the Te vacancy (2+), 1.25 eV for Ag on S (+), 1.30 eV for S on Ag (+), 1.31 eV for Hg on S (+, spin 1/2), 1.35 eV for interstitial Hg (+, spin 1/2), 1.38 eV for Ag on Te (+) and 1.38 eV for Hg on Te (+, spin 1/2). Where a defect costs more at a greater charge, by these energies it never takes that charge with the Fermi level in the gap. Hg on Ag (+) has 1 S at 2.57 Å and 3 Te at 2.81 to 2.87 Å, where Ag had 1 S at 2.49 Å and 3 Te at 2.75 to 2.81 Å.", "n-type limit: 0.04 eV, counted from the conduction-band bottom into the gap. With the Fermi level there, Ag on Hg (−) costs nothing. By HSE06's edges that is too near the edge to tell whether n-type doping is hindered. This is in the same growth.", "In that growth, with the Fermi level at the conduction-band bottom, the formation energies, in the order in which the acceptors would pin it, are −0.04 eV for Ag on Hg (−), 0.04 eV for the Ag vacancy (−), 0.55 eV for the Hg vacancy (2−), 0.58 eV for Hg on Sn (2−), 1.38 eV for Ag on Sn (3−), 1.26 eV for the S vacancy (2−), 2.64 eV for the Sn vacancy (4−), 1.37 eV for Ag on Sn (2−, spin 1/2), 2.28 eV for Ag on Te (3−), 2.31 eV for Ag on S (3−), 2.45 eV for the Sn vacancy (3−, spin 1/2), 0.95 eV for the Hg vacancy (−, spin 1/2), 2.07 eV for Ag on Te (2−, spin 1/2), 2.57 eV for Sn on S (2−), 1.42 eV for Ag on Te (−), 2.97 eV for interstitial S (2−), 1.50 eV for Ag on S (−) and 2.06 eV for Sn on S (−, spin 1/2). Where a defect costs more at a greater charge, by these energies it never takes that charge with the Fermi level in the gap. Ag on Hg (−) has 1 S at 2.59 Å and 3 Te at 2.74 to 2.77 Å, where Hg had 1 S at 2.75 Å and 3 Te at 2.81 Å.", "The S vacancy (2+), the S vacancy (+), the Te vacancy (+), interstitial Sn (4+), interstitial Sn (3+), S on Ag (3+), S on Ag (2+), S on Hg (4+), S on Hg (2+), S on Hg (3+), S on Hg (+), S on Sn (2+), S on Sn (+), Te on Hg (4+), Te on Hg (+), Te on Hg (3+), Te on Sn (2+), Te on Sn (+), Ag on S (3+), Ag on S (2+), Ag on Te (3+), Ag on Te (2+), Hg on S (4+), Hg on S (3+), Hg on Te (4+) and Hg on Te (3+) are left out, since each doesn't hold that charge here, and takes electrons from the valence band or from distant atoms. The Te vacancy (2−), the Te vacancy (−), interstitial S (−), interstitial Te (2−), interstitial Te (−), Hg on S (2−), Hg on S (−), Hg on Te (2−), Hg on Te (−), Sn on Te (2−) and Sn on Te (−) are left out, since each doesn't hold that charge here, and gives electrons to the conduction band or to distant atoms. Whether a defect holds a charge was tested only in PBEsol or r²SCAN, so a state that is left out might be held with the Fermi level between r²SCAN's band edge and HSE06's. Both limits lie beyond r²SCAN's own band edges, so such a state could pin the Fermi level sooner. A hole or an electron in a wide orbital that is made of a band's own states is taken to move with that band's edge from r²SCAN to HSE06. The formation energies above include that change, which is 0.55 eV for the Te vacancy (2+), 0.07 eV for interstitial Hg (+, spin 1/2), 0.27 eV for Te on Ag (2+, spin 1/2), 0.55 eV for Hg on S (2+), 0.27 eV for Hg on S (+, spin 1/2), 0.55 eV for Hg on Te (2+), 0.27 eV for Hg on Te (+, spin 1/2), 0.27 eV for Sn on Hg (+, spin 1/2), 0.27 eV for the Hg vacancy (−, spin 1/2), 0.27 eV for the Sn vacancy (3−, spin 1/2), 0.14 eV for interstitial S (2−), 0.27 eV for Ag on Sn (2−, spin 1/2), 0.14 eV for Sn on S (2−) and 0.07 eV for Sn on S (−, spin 1/2)."]}, "run_times": {"this_property": ["Our DFT code, r²SCAN single point, 2 runs (8 atoms): 10 s (36 k-points) and 34 s (144 k-points) on 4 vCPUs (Intel Xeon).", "Our DFT code, r²SCAN single point with band energies (8 atoms, 100 k-points, bands at 147 k-points): 38 s on 16 vCPUs (Intel Xeon).", "Our DFT code, r²SCAN single point with band energies, 3 runs (8 atoms, 100 k-points): from 17 s (bands at 15 k-points) to 20 s (bands at 20 k-points) on 4 vCPUs, summing to 56 s.", "Our DFT code, HSE06 single point with band energies, 2 runs (8 atoms, 75 k-points): 3.3 min (bands at 5 k-points) and 3.8 min (bands at 4 k-points) on 16 vCPUs (AMD EPYC).", "Our DFT code, HSE06 single point (8 atoms, 75 k-points): 2.4 min on 16 vCPUs (AMD EPYC).", "Our DFT code, r²SCAN single point with band energies (8 atoms, 75 k-points, bands at 4 k-points): 21 s on 4 vCPUs (AMD EPYC).", "Our DFT code, r²SCAN DFPT permittivity and Born charges with their ground state (8 atoms, 32 k-points): 2.2 min on 16 vCPUs (AMD EPYC).", "Our DFT code, r²SCAN DFPT Γ-point phonons with their ground state (8 atoms, 32 k-points): 12 min on 16 vCPUs (AMD EPYC).", "pydefect, finite-size charge corrections, 157 runs: 1 to 3 s each on 4 vCPUs, summing to 5.0 min.", "Its runs, timed or not, include those on the perfect crystal, and any on an element, but not those behind its hull of competing phases."]}}